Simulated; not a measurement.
{"formula": "Cs4NpPu3Se8", "space_group": "R-3m", "property": "Mössbauer parameters", "of": {"nucleus": "237Np"}, "method": {"name": "r²SCAN+rVV10", "program": "dft", "known_error": "In our tests its isomer shifts missed 6 measured ones by 6 mm/s on average, of a range of 92."}, "notes": ["The parameters are for atoms at rest. They are calculated with harder PAW data than usual. Velocities are for the γ ray of 59.54 keV. The coupling is eQVzz, for the ground level's tabulated quadrupole moment Q of +3886 mb (Stone, IAEA, INDC(NDS)-0833, 2021).", "The isomer shift is against NpAl₂, from the density at the nucleus by a straight line that is fitted to the measured shifts of 6 sites. So few sites, of which only one is in a metal, make the known error itself unsure. The one of Np(VI) was missed by 16 mm/s when it was left out of the fit. We haven't compared this nucleus's calculated couplings with measured ones.", "Spin–orbit coupling is left out, which can move the gradients at and beside Np and Pu. In our tests it moved some heavy elements' by next to nothing, and Bi's in Bi₂Se₃ by over half.", "The gradients are those of the magnetic state, whose order, uneven filling of the orbitals or slight distortion can give a site a gradient or an asymmetry that the structure's symmetry forbids.", "The remaining notes are on the crystal's structure and ground state.", "A partly filled 5f shell has several states in r²SCAN, and a calculation can end in one that is up to 0.1 eV per atom above the lowest, with another gap and another ranking of the magnetic orders.", "The ground state's moments on neptunium and plutonium are the spins alone, without the orbital moments that spin–orbit coupling brings. The real moments on neptunium and plutonium, and their order, may be quite different, or they may vanish.", "r²SCAN puts the filled 5f levels of neptunium and plutonium too high and the empty ones too low, so the real gap may be much wider than r²SCAN's.", "r²SCAN+rVV10 can choose the wrong magnetic order, or give one to a crystal that really has none."], "structure": {"cell": {"a": 8.671, "c": 24.871}, "sites": [["Cs", "3a", 0, 0, 0], ["Cs", "9e", 0.5, 0, 0], ["Np", "3b", 0, 0, 0.5], ["Pu", "9d", 0.5, 0, 0.5], ["Se", "6c", 0, 0, 0.2291], ["Se", "18h", 0.1662, 0.8338, 0.563]], "relaxed_in": "r²SCAN+rVV10", "starting_structure": "a calculated one from the Alexandria database"}, "values": {"sites": {"Np": {"isomer_shift_mm_per_s": 22, "quadrupole_coupling_mm_per_s": null}}}, "ground_state": {"method": "r²SCAN+rVV10", "program": "dft", "energy_above_hull_meV_per_atom": 11, "magnetic_order": "antiferromagnetic", "kind_of_order_is_decided_in_this_method": false}, "notes_on_the_results": {"notes": ["At Np the calculation gives a quadrupole coupling eQVzz of +14.10 mm/s, from Vzz = +7.21 along c and η = 0, with Vzz in 10²¹ V/m².", "No quadrupole coupling is given as a value, since the f shell may be partly filled, and this calculation can't be relied on for which of its orbitals are filled.", "No hyperfine field is given, since at Np it usually comes mostly from the 5f electrons' orbital moment, which needs spin–orbit coupling."]}, "run_times": {"this_property": ["r²SCAN+rVV10 single point with electric field gradients (32 atoms, 49 k-points, spin-polarised, 800 eV cutoff): 13 min on 32 vCPUs (Intel Xeon)."]}}